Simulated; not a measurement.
{"formula": "RbKRuF6", "space_group": "P312", "property": "relaxed structure and formation energy", "method": {"name": "r²SCAN", "program": "dft", "known_error": "On oxides and halides in our tests, it missed measured formation enthalpies by 0.07 eV per atom and volumes by 1% on average. Its competing phases and elements may have used any of our builds. Put on one zero, their energies agreed within 0.13 meV per atom in nine of ten, but about one magnetic run in fifty ended in another state."}, "notes": ["A learned potential took the relaxation's first steps, and DFT finished it. No distortion of lower symmetry was looked for, except any that an order of spins or orbitals brings, so the crystal may be unstable against one.", "The hull is built from a list of measured and predicted phases of these elements, in the same method. Most of those were relaxed by a learned potential and then loosely by DFT, which in a few left the potential's cell as it was.", "In our tests the cohesive energies of 22 transition metals missed by 0.4 eV per atom on average, and a compound carries its elements' errors in proportion.", "The formation energy is relative to bcc Rb, bcc K, hcp Ru and F₂ molecules.", "Our list of phases has no other structure of this formula, so none was compared.", "The calculation leaves out spin–orbit coupling, which is strong on Ru, and can change or remove the moments, and with them the order and any gap.", "r²SCAN can choose the wrong magnetic order, or give one to a crystal that really has none."], "caution": "Some of these results are doubtful; see the notes after them.", "structure": {"cell": {"a": 6.212, "c": 5.419}, "sites": [["Rb", "1a", 0, 0, 0], ["K", "1d", "1/3", "2/3", 0.5], ["Ru", "1f", "2/3", "1/3", 0.5], ["F", "6l", 0.4116, 0.0792, 0.7043]], "relaxed_in": "r²SCAN", "before_relaxation": {"source": "a calculated one from the Alexandria database", "space_group": "P312", "cell": {"a": 6.322, "c": 5.374}, "sites": [["Rb", "1a", 0, 0, 0], ["K", "1d", "1/3", "2/3", 0.5], ["Ru", "1f", "2/3", "1/3", 0.5], ["F", "6l", 0.4108, 0.0779, 0.7065]]}}, "values": {"formation_energy_eV_per_atom": -2.546, "energy_above_hull_meV_per_atom": 55, "cohesive_energy_eV_per_atom": 4.01, "band_gap_eV": 0.69, "gap_is_direct": true, "least_direct_gap_eV": 0.69, "density_g_per_cm3": 3.11, "volume_Å3_per_atom": 20.12, "magnetic_order": "ferromagnetic", "kind_of_order_is_decided_in_this_method": false, "net_moment_μB_per_formula_unit": 2.0, "dimensions_of_bonding": 3, "is_polar": false, "nearest_neighbours_Å": {"Ru–F": 1.93, "K–F": 2.6, "Rb–F": 2.84}, "neighbours": {"Rb": "6 F at 2.84 Å [RbF₆ octahedron, angles 78 to 102°]", "K": "6 F at 2.60 Å", "Ru": "6 F at 1.93 Å [RuF₆ octahedron]", "F": "1 Ru at 1.93 Å, 1 K at 2.60 Å and 1 Rb at 2.84 Å"}, "shortest_distances_of_other_pairs_Å": {"K–Ru": 3.59}, "lowest_mixture_of_other_formulas": [{"formula": "K2RuF6", "space_group": "P-3m1", "share_of_atoms": 0.5, "formation_energy_eV_per_atom": -2.597, "structure_is_by_analogy": true}, {"formula": "Rb2RuF6", "space_group": "P-3m1", "share_of_atoms": 0.5, "formation_energy_eV_per_atom": -2.604, "structure_is_from": "OQMD"}], "energy_above_that_mixture_meV_per_atom": 55}, "notes_on_the_results": {"notes": ["Another state ties with parallel spins, which are shown by convention.", "The lowest orders that were compared lie within 1 meV per magnetic atom of each other, so in this method the crystal would order only below about 10 K, if at all, unless other pairs of spins couple more strongly.", "The magnetic order is undecided, since the lowest states are too close to rank with confidence.", "A distortion to a lower symmetry strains the crystal by up to 0.6% and shifts atoms by up to 0.03 Å, which is averaged out in the structure that is given. Before that averaging, Ru has 6 F (4 at 1.92 and 2 at 1.95 Å).", "The band gap is direct, at M. Both edges of the gap belong to the minority spin.", "Without a U, the gap in r²SCAN of a compound with moments on an open d shell can be several times too narrow."]}, "run_times": {"relaxation_and_ground_state": ["The learned potential PET-MAD, first guess at the structure, which DFT may not use (9 atoms): 12 s on 4 vCPUs (AMD EPYC).", "r²SCAN single point, 6 runs (spin-polarised): from 17 s (9 atoms, 192 k-points, light settings) to 61 s (18 atoms, 75 k-points, light settings) on 4 vCPUs (Intel Xeon), summing to 2.8 min.", "r²SCAN single point (9 atoms, 576 k-points, spin-polarised): 21 s on 16 vCPUs (Intel Xeon).", "r²SCAN relaxation (9 atoms, 252 k-points, spin-polarised, 5 steps): 38 s on 16 vCPUs (Intel Xeon).", "r²SCAN single point, 7 runs (light settings): from 10 s (9 atoms, 150 k-points) to 22 s (18 atoms, 32 k-points, spin-polarised) on 4 vCPUs (Intel Xeon), summing to 1.8 min.", "r²SCAN single point, 8 runs (spin-polarised): from 14 s (18 atoms, 32 k-points, light settings) to 1.8 min (36 atoms, 96 k-points) on 16 vCPUs (Intel Xeon), summing to 5.1 min.", "r²SCAN relaxation, 3 runs (spin-polarised): from 13 s (9 atoms, 96 k-points, 8 steps) to 2.3 min (36 atoms, 36 k-points, 5 steps) on 16 vCPUs, summing to 3.1 min.", "r²SCAN single point with band energies, 2 runs (9 atoms, 216 k-points, spin-polarised): 21 s (bands at 20 k-points) and 40 s (bands at 200 k-points) on 16 vCPUs (Intel Xeon).", "Together these used 3.1 vCPU-hours."]}}